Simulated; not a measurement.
{"formula": "HoNiSi2", "space_group": "Cmcm", "property": "Bader charges", "method": {"name": "r²SCAN, with Bader's analysis of the density", "program": "our DFT code", "known_error": "In our tests on ten compounds of lanthanides with 4f in the core, our DFT code's charge on the lanthanide was 0.03 to 0.08 e higher than VASP's, and no other element's differed by more."}, "notes": ["Sites are numbered by element in the order of the structure's list, and are given only where an element's atoms differ by 0.05 e or more.", "A Bader charge is not an oxidation state: in a salt it's usually smaller, and in an alloy it also counts how the atoms share the space.", "Our own script averages the atoms' charges, and gives any maximum of the density on a bond between two like atoms of a non-metal or metalloid to those atoms.", "Electrons between the atoms, as in an electride, count as an atom's unless the density has a maximum there.", "The remaining notes are on the crystal's structure and ground state.", "Ho is calculated as trivalent, with its 4f electrons held in the core, so their moment and levels are left out. Its PAW file is pslibrary's, regenerated with an added f projector that was set by agreement with VASP."], "values": {"mean_charges_e": {"Ho": 1.6, "Ni": -1.02, "Si": -0.29}, "charges_of_unlike_sites_e": {"Si1": -0.72, "Si2": 0.14}, "mean_basin_volumes_Å3": {"Ho": 15.3, "Ni": 14.7, "Si": 16.8}}, "structure": {"cell": {"a": 3.949, "b": 16.345, "c": 3.938}, "sites": [["Ho", "4c", 0, 0.1062, 0.25], ["Ni", "4c", 0, 0.3228, 0.25], ["Si", "4c", 0, 0.4599, 0.25], ["Si", "4c", 0, 0.7497, 0.25]], "relaxed_in": "r²SCAN", "starting_structure": "a calculated one from the Materials Project"}, "ground_state": {"method": "r²SCAN", "program": "our DFT code", "energy_above_hull_meV_per_atom": 0, "magnetic_order_without_4f_moments": "none"}, "run_times": {"this_property": ["Our DFT code, r²SCAN single point with Bader charges (8 atoms, 720 k-points): 33 s on 4 vCPUs (AMD EPYC)."]}}